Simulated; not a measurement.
{"formula": "Ba2B6O9(OH)4", "space_group": "P2_1", "property": "an insulator's quasiparticle gap, with spin–orbit coupling", "method": {"name": "G₀W₀ with spin–orbit coupling, starting from the crystal as relaxed in r²SCAN", "program": "dft", "run_in": "G₀W₀ with spin–orbit coupling", "as_run": ["G₀W₀ from r²SCAN, by the DFT code, on the structure that r²SCAN relaxed in the DFT code, with the screening's full dependence on frequency and without phonons. Each band edge is then moved as spin–orbit coupling moves it in r²SCAN."], "by_quantity": ["band gap, least direct gap: G₀W₀ from r²SCAN, plus r²SCAN's shift by spin–orbit coupling"], "in_general": "One step of many-body perturbation theory corrects the band edges, usually r²SCAN's. With elements beyond Ni, each then moves as spin–orbit coupling moves it in r²SCAN. Excitons and phonons are left out. On 23 heavy-atom crystals it missed measured gaps by 0.2 eV on average and 0.9 at worst, mostly too wide. Beyond those, CsF's was 0.8 too narrow. Copper's filled d levels make gaps about 1 eV too narrow, probably partly because our basis is incomplete. The DFT code calculates the quasiparticle levels, and r²SCAN's with and without the coupling. Our own scripts extrapolate the first in plane waves and k-points, interpolate them onto the crystal's denser bands, and add the coupling's effect.", "caveats": ["Leaving out phonons usually makes such a gap too wide, but G₀W₀ itself can fall short here, and the two errors then partly cancel: against measured gaps with the phonons' narrowing removed, G₀W₀ from r²SCAN was 0.3 eV too narrow in MgO and 0.9 in LiF.", "No parameter was fitted to measurement, but r²SCAN is G₀W₀'s usual start here because it came nearest to measured gaps in tests, which may have included this crystal."]}, "notes": ["G₀W₀ from r²SCAN, by the DFT code, on the structure that r²SCAN relaxed in the DFT code, with the screening's full dependence on frequency and without phonons. Each band edge is then moved as spin–orbit coupling moves it in r²SCAN.", "Leaving out phonons usually makes such a gap too wide, but G₀W₀ itself can fall short here, and the two errors then partly cancel: against measured gaps with the phonons' narrowing removed, G₀W₀ from r²SCAN was 0.3 eV too narrow in MgO and 0.9 in LiF."], "structure": {"cell": {"a": 6.837, "b": 8.721, "c": 8.474, "beta": 100.68}, "sites": [["Ba", "2a", 0.1952, 0, 0.2822], ["Ba", "2a", 0.2458, 0.1397, 0.7638], ["H", "2a", 0.184, 0.8017, 0.6051], ["H", "2a", 0.3228, 0.5477, 0.7381], ["H", "2a", 0.3789, 0.8387, 0.0062], ["H", "2a", 0.4416, 0.2692, 0.2095], ["B", "2a", 0.0721, 0.3544, 0.0574], ["B", "2a", 0.0955, 0.3638, 0.3667], ["B", "2a", 0.1403, 0.6344, 0.0527], ["B", "2a", 0.355, 0.5699, 0.4089], ["B", "2a", 0.367, 0.463, 0.9636], ["B", "2a", 0.4577, 0.2935, 0.4526], ["O", "2a", 0.0083, 0.5158, 0.0344], ["O", "2a", 0.0375, 0.2944, 0.2075], ["O", "2a", 0.063, 0.7747, 0.0794], ["O", "2a", 0.0823, 0.8736, 0.5573], ["O", "2a", 0.162, 0.5273, 0.3614], ["O", "2a", 0.2507, 0.2705, 0.4657], ["O", "2a", 0.2669, 0.465, 0.7924], ["O", "2a", 0.2802, 0.337, 0.039], ["O", "2a", 0.3351, 0.6137, 0.0411], ["O", "2a", 0.4087, 0.7232, 0.4078], ["O", "2a", 0.4171, 0.9459, 0.0173], ["O", "2a", 0.4879, 0.721, 0.6908], ["O", "2a", 0.4973, 0.962, 0.5481]], "relaxed_in": "r²SCAN", "starting_structure": "a measured one from the Crystallography Open Database"}, "values": {"band_gap_by_G₀W₀_plus_r²SCAN's_shift_by_spin–orbit_coupling_in_eV": 8.69, "least_direct_gap_by_G₀W₀_plus_r²SCAN's_shift_by_spin–orbit_coupling_in_eV": 8.69, "excess_of_the_least_direct_gap_over_the_band_gap_by_G₀W₀_plus_r²SCAN's_shift_by_spin–orbit_coupling_in_eV": 0}, "notes_on_the_results": {"notes": ["Band gap in G₀W₀, with spin–orbit coupling: 8.69 eV, direct, at Γ. Other k-points, in another valley or along a flat band, lie so near an edge in energy that whether the gap is direct is too close to tell. Taken at face value, the valence band is 0.02 eV lower at the zone-boundary point k = (0, 0, 0.5) than at Γ. Here k is in the reciprocal axes of the conventional cell. Without the coupling the band gap is 8.69 eV. The steps and the error that follow are of that gap.", "In r²SCAN, G₀W₀'s two edge states lie 6.06 eV apart. With bare exact exchange in place of r²SCAN's exchange and correlation they would lie 15.8 eV apart, so screening takes back 7.1 eV. The quasiparticles' weights Z are 0.81 at the top and 0.87 at the bottom.", "Convergence: 16 k-points, with the screening and the empty bands cut off at 100 eV, give an unconverged 8.01 eV. Extrapolating the mesh, from 8 and 16 points, changes that by 0.00 eV. Extrapolating the basis, by runs with harder PAW files and cutoffs of up to 260 eV on a coarser mesh, and by a remainder that is fitted to higher cutoffs in small cells, changes it by +0.68 eV. The numerical error is about ±0.10 eV, mostly from the basis."], "on_the_method": {"caveats": ["The numerical error is about ±0.10 eV, mostly from the basis."], "uncertainty_of_the_calculation": {"band gap": "0.1 eV"}}}, "run_times": {"this_calculation": ["G₀W₀@r²SCAN quasiparticle energies with their ground state, 2 runs (50 atoms): 52 s (2 k-points, 2,510 bands, 165 eV screening cutoff) and 2.0 min (8 k-points, 1,247 bands, 100 eV screening cutoff) on 16 vCPUs.", "G₀W₀@r²SCAN quasiparticle energies with their ground state, 2 runs (50 atoms): 2.1 min (16 k-points, 1,247 bands, 100 eV screening cutoff) and 3.1 min (2 k-points, 4,847 bands, 260 eV screening cutoff) on 60 vCPUs.", "G₀W₀@r²SCAN quasiparticle energies with their ground state, 2 runs (50 atoms, 2 k-points): 1.7 min (1,247 bands, 100 eV screening cutoff) and 4.0 min (1,333 bands, 105 eV screening cutoff) on 4 vCPUs (Intel Xeon).", "r²SCAN single point with band energies (50 atoms, 24 k-points, bands at 4 k-points): 17 s on 16 vCPUs (Intel Xeon).", "r²SCAN+SOC single point with band energies (50 atoms, 24 k-points, with a search for the band edges over many further k-points): 47 s on 16 vCPUs (AMD EPYC).", "Together these used 6.7 vCPU-hours."]}}